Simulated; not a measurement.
{"formula": "CrNi3", "space_group": "Pm-3m", "property": "relaxed structure and formation energy", "method": {"name": "r²SCAN", "program": "dft", "known_error": "On magnetic metals in our tests, it missed measured formation enthalpies by 0.08 eV per atom and volumes by 2% on average. Its competing phases and elements may have used any of our builds. Put on one zero, their energies agreed within 0.13 meV per atom in nine of ten, but about one magnetic run in fifty ended in another state."}, "notes": ["A learned potential took the relaxation's first steps, and DFT finished it. No distortion of lower symmetry was looked for, except any that an order of spins or orbitals brings, so the crystal may be unstable against one.", "The hull is built from a list of measured and predicted phases of these elements, in the same method. Most of those were relaxed by a learned potential and then loosely by DFT, which in a few left the potential's cell as it was.", "In our tests the cohesive energies of 22 transition metals missed by 0.4 eV per atom on average, and a compound carries its elements' errors in proportion.", "The states at the Fermi level are averaged over about 0.1 eV.", "The formation energy is relative to antiferromagnetic bcc Cr and ferromagnetic fcc Ni.", "The relaxed crystal is itself among the listed phases, one from the Materials Project.", "r²SCAN puts the magnetic metals Cr, Fe and Co too low in energy beside many of their compounds, so one that has been made can seem unstable, most of all where that element is among its competing phases. In our tests, the formation energies of CoSb, Co₂P, Zr₂Co, HfCo₂, FeGe, FeSi and Cr₃Si lay about 0.1 to 0.2 eV per atom above measured ones, but those of Pt's alloys with Cr or Fe (CrPt₃, FePt, FePt₃ and Fe₃Pt) lay about as far below.", "r²SCAN can give a metal moments that are too large, or that the real one lacks, and can choose the wrong order."], "structure": {"cell": {"a": 3.528}, "sites": [["Cr", "1a", 0, 0, 0], ["Ni", "3c", 0, 0.5, 0.5]], "relaxed_in": "r²SCAN", "before_relaxation": {"source": "a calculated one from the Materials Project", "space_group": "Pm-3m", "cell": {"a": 3.545}, "sites": [["Cr", "1a", 0, 0, 0], ["Ni", "3c", 0, 0.5, 0.5]]}}, "values": {"formation_energy_eV_per_atom": 0.022, "energy_above_hull_meV_per_atom": 22, "cohesive_energy_eV_per_atom": 4.34, "band_gap_eV": 0.0, "states_at_fermi_level_per_eV_per_atom": 1.03, "unenhanced_sommerfeld_coefficient_mJ_per_K2_per_mol_of_atoms": 2.44, "density_g_per_cm3": 8.62, "volume_Å3_per_atom": 10.98, "magnetic_order": "ferromagnetic", "kind_of_order_is_decided_in_this_method": true, "net_moment_μB_per_formula_unit": 2.21, "dimensions_of_bonding": 3, "is_polar": false, "nearest_neighbours_Å": {"Cr–Ni": 2.49}, "neighbours": {"Cr": "12 Ni at 2.49 Å [cuboctahedron]", "Ni": "4 Cr at 2.49 Å and 8 Ni at 2.49 Å [cuboctahedron]"}, "shortest_distances_of_other_pairs_Å": {"Cr–Cr": 3.53}, "lowest_mixture_of_other_formulas": [{"formula": "Ni", "share_of_atoms": 0.75}, {"formula": "Cr", "share_of_atoms": 0.25}], "energy_above_that_mixture_meV_per_atom": 22}, "notes_on_the_results": {"notes": ["Another structure of this formula, one from the Materials Project in space group I4/mmm, lies 2 meV per atom below the crystal, which counts as a tie, and has nearly the same volume."]}, "run_times": {"relaxation_and_ground_state": ["The learned potential PET-OMat, first guess at the structure, which DFT may not use (4 atoms): 6 s on 4 vCPUs (Intel Xeon).", "r²SCAN single point, 3 runs (spin-polarised): from 5 s (4 atoms, 1,024 k-points, light settings) to 15 s (16 atoms, 256 k-points, light settings) on 4 vCPUs, summing to 27 s.", "r²SCAN relaxation, 2 runs (4 atoms, spin-polarised, 5 steps): 5 s (864 k-points) and 15 s (4,394 k-points) on 4 vCPUs.", "r²SCAN single point, 7 runs: from 3 s (4 atoms, 686 k-points, light settings) to 28 s (8 atoms, 13×13×13 k-mesh, spin-polarised) on 4 vCPUs, summing to 77 s.", "r²SCAN relaxation (8 atoms, 432 k-points, spin-polarised, 5 steps): 7 s on 16 vCPUs (AMD EPYC).", "r²SCAN relaxation (8 atoms, 432 k-points, spin-polarised, 4 steps): 18 s on one H100 GPU.", "r²SCAN single point, 2 runs (8 atoms, 1,024 k-points, spin-polarised): 22 to 32 s each on 16 vCPUs (AMD EPYC).", "r²SCAN single point with band energies (4 atoms, 4,394 k-points, bands at 176 k-points, spin-polarised): 17 s on 4 vCPUs (Intel Xeon Platinum 8488C).", "Together these used 26 vCPU-minutes and 18 s of an H100."]}}